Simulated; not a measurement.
{"title": "H₂O forming from OH and a neighbouring OH, on bare rutile GeO₂(110) (after 2 HCl)", "sort": "an anion's removal by a neighbour's proton", "process": "chemical etching, by neutral molecules or atoms in a vacuum, with no ions, light or solvent", "equation": "*OH + *OH → *O + H₂O(g)", "notation": "A star marks an atom that is bound to the rest of the solid, a dot a dangling bond, and (g) one molecule or atom in the gas.", "surface": "bare rutile GeO₂(110). The surface had already been through *Ge + *O + HCl(g) → *Ge–Cl + *O–H. Then came *Ge + *O + HCl(g) → *Ge–Cl + *O–H. Each earlier step gave the lowest such product that a search found, whatever its barrier. Their halogens were then tried in other places nearby, which gave no form over 0.1 eV lower.", "series": [{"series": "An anion takes a neighbour's proton and leaves (the earlier steps: 2 × HCl)", "what_changes": "the surface and its site", "here": "bare rutile GeO₂(110); OH"}], "method": {"slab": "The slab was cut from the bulk crystal, with 4 trilayers, of which the lowest 2 are held. Its back is bare and relaxed. For this record DFT relaxed all but the 72 held atoms of the slab's 148 (Ge₄₈H₂O₉₆Cl₂), in a periodic cell of 10.62 by 10.62 Å at 72° (1.07 nm²) that is 25 Å high. The cell's sides and the held atoms' places were set beforehand, with our DFT code, another plane-wave PAW code.", "dft": "Plane-wave PAW DFT in VASP 6.6.1, with a cutoff of 500 eV, the Γ point alone, Gaussian smearing of 0.01 eV and a dipole correction. Each gas is one molecule in a box, at the same cutoff. The PAW datasets are VASP's Cl_h, Ge_d, H_GW and O_GW_new, whose projectors are applied in real space on slabs. Structures were converged on r²SCAN+rVV10's own forces, to 0.03 eV/Å unless a doubt says otherwise, by our optimiser, in which a learned potential only chooses the next point. Each energy is then a single point from a fresh start, with its total moment held at a whole number. Where a closed shell on a slab had orbitals that polarise easily, or a narrow gap, a start with opposed moments was tried too, and a triplet if that won, if the gap was narrow or, in r²SCAN+rVV10, if one atom had filled and empty levels close together. A molecule with a small gap was tried at other total moments. Other methods began from r²SCAN+rVV10's moments, and on a slab kept an open shell's total. The lowest state is given, and that search can miss a lower one. The values in HSE06-D3(BJ), rev-vdW-DF2 and RPBE are such single points on r²SCAN+rVV10's structures, and not those methods' own minima or saddles. RPBE has no dispersion term, so can put a state that dispersion binds, as it does a large adsorbed molecule, far too high. Short launches in RPBE start each run, seed its spins, and print the charges of r²SCAN+rVV10's orbitals, which they then hold still. Their energies and forces, of which VASP can warn, aren't used. HSE06's exact exchange is on VASP's coarser grid (PRECFOCK = Fast), which by an estimate puts about 1% of such cases off by 0.02 to 0.05 eV, or over 10% of a small value.", "search": "Paths were searched with the potential PET-MAD (PET-MAD-S 1.6, learned from r²SCAN without spin), with D3(BJ) added. From 2 choices of reacting atoms it relaxed 96 poses with the bonds half made, tried to climb from 2 of them to saddles, and drove the bonds from 10 other starts, and found 12 paths, repeats included. 2 of the lowest paths were then tried in DFT. The record gives the lowest, preferring those without side reactions. Each saddle has a negative curvature in DFT, and was followed down on both sides. A lower path, or another reaction altogether, may exist. Beside those counts, a second search from 22 new starts, with another learned potential, offered DFT one further path. The path that is given came from it. The lowest product was also sought by a second search, from new starts.", "zero_point_terms": "They are harmonic, from the vibrations of 15 atoms at and around the reacting bonds, with all the others held. DFT's are from central differences of 0.03 Å, which soften the turning of an X–H, so that a free H₂'s or HF's reads up to about 200i cm⁻¹. "}, "known_errors": ["This sort of step hasn't been checked against measurements. Where 17 saddles from the same search were set against experiments, mostly for small molecules on silicon and metals, r²SCAN+rVV10's energy from the gas was off by 0.38 eV on average (70% of their mean size), and too low in 16. These checks, and any counts of repeated searches, are from calculations in our DFT code, another code. The quickest 26 of 28 steps that were searched afresh in both codes had the same sort of outcome, though in one a search found only a part of the path. Their r²SCAN+rVV10 barriers and other energies differed by a mean 0.018 eV (under 2%), and by at most 0.05 eV but for two reaction energies (0.13 and 0.28 eV), whose searches probably found different products. The other 2 weren't compared.", "In a random 44 steps with a whole barrier, a harder search from another seed moved that by a mean 0.04 eV (3%), and lowered no highest saddle by over 0.05 eV, but in two it found only a barrier 0.3 or 0.5 eV (5 or 48%) higher. Of eight with a partial or stray path, it lowered one by 1.05 eV (75% of those barriers' mean). Of 11 with no barrier, it gave a saddle in one. ", "Energies are electronic ones, extrapolated to no smearing, with no zero-point, thermal or entropy terms and no spin–orbit coupling. They hold for this slab and coverage, and the slab's size wasn't varied for this case.", "A surface that earlier steps prepared may not be in its lowest form. "], "doubts": ["Binding on this face changes with the number of layers. On the bare slab, split water is bound about 0.1 eV (7%) more weakly than with five or six."], "reacting_bonds": {"mechanism_searched": "A proton moves from OH to OH, which leaves as H₂O.", "site_and_mechanism": "directly", "bonds_to_form": ["O144–H146"], "bonds_to_break": ["O139–H146"], "bonds_free_to_break_or_stay": ["O144–Ge125", "O144–Ge126"]}, "outcome": "One saddle was found on the path. The step's largest rise is from the surface before the step to the products apart.", "values": [{"quantity": "barrier"}, {"quantity": "reverse barrier"}, {"quantity": "largest rise", "definition": "Each method's own largest rise from one state to a later one, between the reactants and the products, among the states that it calculated. In r²SCAN+rVV10 it's from the surface before the step to the products apart. In r²SCAN+rVV10 its surface after the step lies 1.08 eV above the lowest product found, so a better way to the gas may need up to that much less.", "eV": {"r²SCAN+rVV10": 3.43, "HSE06-D3(BJ)": 3.24, "rev-vdW-DF2": 2.95, "RPBE": 1.96}, "agreement": "The slab's 3 methods with dispersion span 0.48 eV, or 14% of r²SCAN+rVV10's value.", "zero_point_term_to_add_eV": {"r²SCAN+rVV10": -0.14}}, {"quantity": "reaction energy", "definition": "The energy of the products apart less that of the surface before the step. It's negative where the step releases energy. The surface after was relaxed from this path's end, and may not be in its lowest form.", "eV": {"r²SCAN+rVV10": 3.43, "HSE06-D3(BJ)": 3.24, "rev-vdW-DF2": 2.95, "RPBE": 1.96}, "agreement": "The slab's 3 methods with dispersion agree on the sign, and span 0.48 eV, or 14% of r²SCAN+rVV10's value. RPBE, without dispersion, has the same sign as r²SCAN+rVV10.", "zero_point_term_to_add_eV": {"r²SCAN+rVV10": -0.14}}, {"quantity": "reaction energy to the lowest product found", "definition": "The same equation's energy, to the lowest product of a separate search over sites and conformers, which a learned potential proposed and DFT relaxed. No path to that product was calculated. This case's series take this value. Its route or site: directly. In it Ge121 is bonded to O140, O110, O133, O109, O130 and Cl145; Ge126 is bonded to O144, O114, O138, O109, O129 and Cl145; O144 is bonded to Ge126 and Ge125. The lowest product also has Ge115–Cl147, Ge121–Cl145 and Ge126–Cl145 formed, and Ge115–Cl145 and Ge117–Cl147 parted, which its energy includes.", "eV": {"r²SCAN+rVV10": 2.35, "HSE06-D3(BJ)": 2.19, "rev-vdW-DF2": 2.04, "RPBE": 1.4}, "agreement": "The slab's 3 methods with dispersion agree on the sign, and span 0.31 eV, or 13% of r²SCAN+rVV10's value. RPBE, without dispersion, has the same sign as r²SCAN+rVV10."}, {"quantity": "reaction energy before anything leaves", "definition": "The energy of the path's end less that of the surface before the step.", "eV": {"r²SCAN+rVV10": 1.45, "HSE06-D3(BJ)": 1.46, "rev-vdW-DF2": 1.28, "RPBE": 1.14}, "agreement": "The slab's 3 methods with dispersion agree on the sign, and span 0.18 eV, or 12% of r²SCAN+rVV10's value. RPBE, without dispersion, has the same sign as r²SCAN+rVV10.", "zero_point_term_to_add_eV": {"r²SCAN+rVV10": -0.04}}, {"quantity": "desorption energy of what leaves", "definition": "The energy of the products apart less that of the path's end. It includes the surface's relaxation afterwards, and no barrier to it was searched for. In r²SCAN+rVV10 its surface after the step lies 1.08 eV above the lowest product found, so a better way to the gas may need up to that much less.", "eV": {"r²SCAN+rVV10": 1.98, "HSE06-D3(BJ)": 1.79, "rev-vdW-DF2": 1.67, "RPBE": 0.83}, "agreement": "The slab's 3 methods with dispersion agree on the sign, and span 0.31 eV, or 16% of r²SCAN+rVV10's value. RPBE, without dispersion, has the same sign as r²SCAN+rVV10.", "zero_point_term_to_add_eV": {"r²SCAN+rVV10": -0.1}}], "states": {"about": "All of these are r²SCAN+rVV10's, unless a key names another method. An atom's number is its place in the cell, and a bonded neighbour is any atom within about 1.3 times the sum of the covalent radii, which at a saddle can be a mere contact. Energies count from the surface before the step, with any arriving gas far away. An imaginary wavenumber is from DFT's curvature along a direction that the optimiser's model gave, so its size is roughly a lower limit. Stiff vibrations are the harmonic ones above 1300 cm⁻¹, of the atoms around the reacting bonds alone. A slab's gap and edges are those of the whole thin slab at its k-points, surface states and underside included, so they aren't the material's own. Where a molecule has no bound empty level, its LUMO is a state of its box. The dipole is the whole cell's, and is positive where its positive end is on top. Bader's charges are from VASP's smooth valence density, in basins that critic2 found, and in tests lay up to 0.23 e from those of our DFT code (about 6% of Si's, and 10% of H's). ", "in_order": [{"state": "the surface before the step", "is": "a minimum", "energy_eV": 0.0, "lengths_Å": {"O144–H146": 3.05, "O139–H146": 0.99, "O144–Ge125": 1.94, "O144–Ge126": 1.92}, "stiff_vibrations_per_cm": [3278, 3289], "bonded_neighbours_Å": {"Ge125": "O143 1.78, O113 1.88, O128 1.90, O137 1.94, O144 1.94, O114 1.95", "Ge126": "O114 1.88, O109 1.88, O138 1.88, O129 1.88, O144 1.92, O139 1.92", "O139": "H146 0.99, Ge126 1.92, Ge121 1.94", "O144": "H148 0.99, Ge126 1.92, Ge125 1.94", "H146": "O139 0.99"}, "bader_charges_e": {"Ge125": 2.55, "Ge126": 2.58, "O139": -1.28, "O144": -1.28, "H146": 0.67}, "gap_eV": {"r²SCAN+rVV10": 2.34, "HSE06-D3(BJ)": 3.58}, "band_edges_from_the_vacuum_eV": {"r²SCAN+rVV10": {"highest_filled": -8.12, "lowest_empty": -5.77}, "HSE06-D3(BJ)": {"highest_filled": -9.01, "lowest_empty": -5.43}}, "dipole_e_Å": 0.1}, {"state": "the path's start", "is": "a minimum", "energy_eV": 0.0, "lengths_Å": {"O144–H146": 3.05, "O139–H146": 0.99, "O144–Ge125": 1.94, "O144–Ge126": 1.92}}, {"state": "the saddle", "is": "a saddle", "energy_eV": 2.26, "lengths_Å": {"O144–H146": 1.27, "O139–H146": 1.23, "O144–Ge125": 2.83, "O144–Ge126": 1.94}, "angles_deg": {"O139–H146–O144": 134, "Ge125–O144–H146": 153, "Ge126–O144–H146": 73}, "imaginary_wavenumber_per_cm": 1382, "stiff_vibrations_per_cm": [1305, 1790, 3299], "bonded_neighbours_Å": {"Ge125": "O143 1.77, O113 1.79, O114 1.87, O128 1.88, O137 1.92", "Ge126": "O109 1.84, O139 1.85, O114 1.87, O129 1.89, O138 1.90, O144 1.94", "O139": "H146 1.23, Ge121 1.85, Ge126 1.85", "O144": "H148 0.99, Ge126 1.94", "H146": "O139 1.23"}, "bader_charges_e": {"Ge125": 2.49, "Ge126": 2.56, "O139": -1.28, "O144": -1.28, "H146": 0.64}, "gap_eV": {"r²SCAN+rVV10": 2.15, "HSE06-D3(BJ)": 3.22}, "dipole_e_Å": -0.02}, {"state": "the path's end", "is": "a minimum", "energy_eV": 1.45, "lengths_Å": {"O144–H146": 0.97, "O139–H146": 2.98, "O144–Ge125": 2.21, "O144–Ge126": 2.18}, "stiff_vibrations_per_cm": [1584, 2368, 3694], "bonded_neighbours_Å": {"Ge125": "O143 1.78, O113 1.82, O128 1.88, O114 1.89, O137 1.93, O144 2.21", "Ge126": "O139 1.78, O109 1.82, O129 1.89, O138 1.90, O114 1.91, O144 2.18", "O139": "Ge126 1.78, Ge121 1.81", "O144": "H146 0.97, H148 1.05, Ge126 2.18, Ge125 2.21", "H146": "O144 0.97"}, "bader_charges_e": {"Ge125": 2.52, "Ge126": 2.53, "O139": -1.21, "O144": -1.32, "H146": 0.7}, "gap_eV": {"r²SCAN+rVV10": 2.17, "HSE06-D3(BJ)": 3.26}, "dipole_e_Å": 0.2}, {"state": "the surface after the step", "is": "a minimum", "bonded_neighbours_Å": {"Ge125": "O143 1.77, O113 1.78, O114 1.86, O128 1.87, O137 1.93", "Ge126": "O139 1.78, O109 1.78, O114 1.87, O129 1.88, O138 1.90", "O139": "Ge126 1.78, Ge121 1.81"}, "bader_charges_e": {"Ge125": 2.48, "Ge126": 2.48, "O139": -1.19}, "gap_eV": {"r²SCAN+rVV10": 2.12, "HSE06-D3(BJ)": 3.22}, "band_edges_from_the_vacuum_eV": {"r²SCAN+rVV10": {"highest_filled": -8.38, "lowest_empty": -6.26}, "HSE06-D3(BJ)": {"highest_filled": -9.13, "lowest_empty": -5.91}}, "dipole_e_Å": -0.15}, {"state": "the leaving gas", "is": "a molecule of H₂O", "lengths_Å": {"O144–H146": 0.96}, "stiff_vibrations_per_cm": [1631, 3775, 3878], "bonded_neighbours_Å": {"O144": "H146 0.96, H148 0.96", "H146": "O144 0.96"}, "bader_charges_e": {"O144": -1.21, "H146": 0.61}, "homo_lumo_gap_eV": {"r²SCAN+rVV10": 7.19, "HSE06-D3(BJ)": 7.96}}]}, "structures": {"about": "Positions in Å of the reacting groups and the atoms that hold them, with the vacuum along +z. The minima and saddles are r²SCAN+rVV10's. The slab is periodic in its plane, so two bonded atoms may be printed a cell apart.", "the path's start": "O109 13.99 10.10 15.50; O113 9.24 6.74 15.45; O114 11.59 8.39 15.50; Ge121 15.19 10.99 16.74; Ge125 10.39 7.49 16.74; Ge126 12.79 9.24 16.66; O128 11.55 5.99 16.65; O129 13.94 7.76 16.68; O137 9.34 9.12 16.77; O138 11.64 10.73 16.68; O139 13.94 10.10 17.93; O143 9.29 6.73 17.92; O144 11.64 8.39 17.93; H146 13.48 10.74 18.53; H148 12.10 7.74 18.53", "the saddle": "O109 14.01 10.12 15.46; O113 9.20 6.71 15.40; O114 11.59 8.38 15.60; Ge121 15.17 11.00 16.84; Ge125 10.31 7.45 16.61; Ge126 12.86 9.29 16.64; O128 11.54 6.03 16.68; O129 13.95 7.74 16.64; O137 9.37 9.11 16.78; O138 11.64 10.75 16.68; O139 13.94 10.11 17.90; O143 9.30 6.75 17.89; O144 12.11 8.78 18.35; H146 13.07 9.58 18.59; H148 12.45 7.91 18.69", "the path's end": "O109 13.99 10.14 15.42; O113 9.21 6.74 15.42; O114 11.60 8.41 15.59; Ge121 15.15 10.99 16.87; Ge125 10.34 7.48 16.65; Ge126 12.90 9.34 16.64; O128 11.54 6.03 16.66; O129 13.92 7.75 16.66; O137 9.35 9.13 16.80; O138 11.61 10.73 16.77; O139 13.94 10.10 17.87; O143 9.30 6.75 17.89; O144 11.71 8.32 18.16; H146 11.37 8.92 18.84; H148 12.26 7.56 18.62"}, "run_times": ["search for the lowest product with the learned potential PET-MAD and D3(BJ), 3 runs (146 to 148 atoms): 260 to 406 s each on 16 vCPUs (AMD EPYC, Intel Xeon).", "r²SCAN+rVV10 relaxation in VASP, with the learned potential PET-MAD choosing the steps, 10 runs (144 to 148 atoms): 507 to 1,104 s each on 32 vCPUs (AMD EPYC, Intel Xeon).", "r²SCAN+rVV10 single point in VASP, after a rough start in RPBE, 14 runs (144 to 148 atoms): 460 to 4,648 s each on 32 vCPUs (AMD EPYC, Intel Xeon).", "r²SCAN+rVV10 relaxation of a molecule in VASP, with the learned potential PET-MAD choosing the steps, 2 runs (2 to 3 atoms): 57 to 83 s each on 8 vCPUs (AMD EPYC).", "r²SCAN+rVV10 single point of a molecule in VASP, after a rough start in RPBE, 2 runs (2 to 3 atoms): 78 to 91 s each on 8 vCPUs (AMD EPYC).", "relaxations with the learned potential PET-MAD and D3(BJ), 3 runs (145 to 148 atoms): 269 to 827 s each on 8 vCPUs (AMD EPYC).", "search for the step's paths with the learned potential PET-MAD and D3(BJ) (148 atoms): 988 s on 16 vCPUs (AMD EPYC).", "starts for a second search with the learned potential PET-MAD and D3(BJ) (148 atoms): 420 s on 8 vCPUs (AMD EPYC).", "searches for saddles and their ends with a learned potential, and not DFT (148 atoms): 17 s on one shared H100.", "single points on a second search's paths with the learned potential PET-MAD and D3(BJ) (148 atoms): 58 s on 4 vCPUs (AMD EPYC).", "r²SCAN+rVV10 search for saddles and their ends in VASP, with the learned potential PET-MAD choosing the steps, 2 runs (148 atoms): 5,361 to 7,935 s each on 32 vCPUs (AMD EPYC).", "first guesses at the step's saddles with the learned potential PET-MAD and D3(BJ) (148 atoms): 331 s on 16 vCPUs (Intel Xeon).", "relaxations with a learned potential, and not DFT (145 atoms): 11 s on one shared H100.", "checks of the proposed structures with the learned potential PET-MAD and D3(BJ) (148 atoms): 50 s on 8 vCPUs (AMD EPYC).", "rev-vdW-DF2 single point in VASP, after a rough start in RPBE, 5 runs (145 to 148 atoms): 468 to 534 s each on 16 vCPUs (AMD EPYC, Intel Xeon).", "RPBE single point in VASP, after a rough start in RPBE, 5 runs (145 to 148 atoms): 340 to 501 s each on 16 vCPUs (AMD EPYC).", "HSE06-D3(BJ) single point in VASP, after a rough start in RPBE, 5 runs (145 to 148 atoms): 704 to 1,131 s each on 32 vCPUs (AMD EPYC).", "rev-vdW-DF2 single point of a molecule in VASP, after a rough start in RPBE (3 atoms): 31 s on 8 vCPUs (AMD EPYC).", "RPBE single point of a molecule in VASP, after a rough start in RPBE (3 atoms): 17 s on 8 vCPUs (AMD EPYC).", "HSE06-D3(BJ) single point of a molecule in VASP, after a rough start in RPBE (3 atoms): 26 s on 8 vCPUs (AMD EPYC).", "r²SCAN+rVV10 force constants by finite differences in VASP, 4 runs (145 to 148 atoms): 11,587 to 21,142 s each on 32 vCPUs (AMD EPYC).", "r²SCAN+rVV10 force constants by finite differences in VASP (3 atoms): 334 s on 8 vCPUs (AMD EPYC)."]}